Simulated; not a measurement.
{"formula": "HoCu4Ag", "space_group": "F-43m", "property": "optical response and colour of a metal", "method": {"name": "r²SCAN", "program": "our DFT code", "known_error": "In our tests on 21 metals, its reflectance near 633 nm missed the measured one by 4 percentage points in the median, but by 19 to 28 in copper, TiN and AuAl₂, and in an earlier test by 38 in VN."}, "notes": ["The spectrum is that of independent particles, without local fields or spin–orbit coupling. The free electrons' damping isn't calculated, but taken as 0.1 eV. The transitions between bands are smeared by 0.1 eV, and their lifetimes, which would smooth peaks and dips, are left out.", "A reflectance is a flat surface's at normal incidence, and the colour is that of its mirror reflection in daylight. They and ε are means over polarisations. The film is free-standing and has that mean ε, and the sunlight is AM1.5G. The sphere is far smaller than the wavelength, and a value for a range is a mean over photon energy. The dip is the lowest clear local minimum from 390 to 750 nm, and its place is only rough.", "r²SCAN puts the filled d bands of Cu too high, so any transitions from them begin too low, in a true metal by some tenths of an eV. The 4f electrons of Ho are held in the core, so every transition from or to them is missing.", "The lowest plasmon is taken as the first energy at which ε₁ rises through zero with an ε₂ under 2, or under 5 if that zero is sharp. The strongest peak of energy loss can lie far higher. Over 8 eV ε₁ often grazes zero, so the plasmon can be many eV wide, and another zero could have counted. Its energy hasn't been tested against measurement.", "The remaining notes are on the crystal's structure and ground state.", "Ho is calculated as trivalent, with its 4f electrons held in the core, so their moment and levels are left out. Its PAW file is pslibrary's, regenerated with an added f projector that was set by agreement with VASP."], "structure": {"cell": {"a": 7.054}, "sites": [["Ho", "4a", 0, 0, 0], ["Cu", "16e", 0.624, 0.624, 0.624], ["Ag", "4c", 0.25, 0.25, 0.25]], "relaxed_in": "r²SCAN", "starting_structure": "a calculated one from the Materials Project"}, "values": {"unscreened_plasma_energy_of_free_electrons_eV": 3.72, "lowest_plasmon_eV": 10.24, "interband_onset_eV": null, "reflectance_percent": {"450 nm": 53, "550 nm": 62, "633 nm": 57, "650 nm": 55}, "permittivity_at_633_nm": {"ε1": -1.8, "ε2": 22}, "dip_in_reflectance": {"wavelength_nm": 740, "reflectance_percent": 46}, "interband_ε2": {"0.5 eV": 160, "0.75 eV": 55, "1 eV": 20, "1.25 eV": 9.7, "1.5 eV": 11, "2 eV": 22, "3 eV": 9.1, "5 eV": 5.5}, "plasmonic_quality_−ε1/ε2_at_633_nm": 0.08, "colour_CIELAB": {"L*": 82, "a*": -5, "b*": 7, "C*": 8}, "sunlight_absorbed_by_an_opaque_piece_percent": 36, "daylight_through_a_10_nm_film_percent": 24, "absorption_of_a_small_sphere_in_water_um2_per_um3": {"400 to 700 nm": 21, "700 to 1350 nm": 7.3}, "mean_interband_ε2_from_800_to_2500_nm": 37}, "ground_state": {"method": "r²SCAN", "program": "our DFT code", "energy_above_hull_meV_per_atom": 0, "magnetic_order_without_4f_moments": "none"}, "repeats": [{"of": "a metal's optical spectrum", "report": ["Where the record gives no value, any figure that this repeat has for it isn't a value either.", "Optical spectrum by independent particles, in VASP with r²SCAN, on the structure that r²SCAN relaxed in our DFT code, without local fields or spin–orbit coupling. It takes from our DFT code what the highest bands add to ε₁. The free electrons' damping isn't calculated, but taken as 0.1 eV. VASP smears the transitions by 0.15 eV, against 0.1 in our DFT code, so more of the lowest ones' absorption can show at 0.5 eV.", "The free electrons' plasma energy is 3.01 eV. The mean ε₁ first rises through zero at 1.69 eV, but with an ε₂ of 15 that is too damped to count as a plasmon. The lowest zero that is sharp, or has little loss, is the plasmon at 10.22 eV.", "The transitions between bands give a mean ε₂ of 137 at 0.5 eV, 22 at 1 eV, 21 at 2 eV, 9.2 at 3 eV and 5.6 at 5 eV. Up to 8 eV, it has peaks of 21 at 2.0 eV and 9.2 at 4.3 eV. It is already over 1 at 0.3 eV, the lowest energy that is looked at, so no onset is given. A clear window, in which it stays under 1 just above the plasmon, is looked for only where the plasmon lies under 5 eV.", "At 633 nm (1.96 eV) the mean ε is −2.1 + 21i, so that −ε₁/ε₂ is 0.10, and a flat surface reflects 57%, as a mean over polarisations.", "It reflects 53% at 450 nm, 61% at 550 nm and 55% at 650 nm, with a dip to 49% at 738 nm. In daylight that is a lightness L* of 82, with a* = −5 (red is positive and green negative) and b* = 6 (yellow is positive and blue negative), for a chroma of 8.", "An opaque piece absorbs 36% of sunlight (AM1.5G), and a free film 10 nm thick would pass 24% of daylight.", "A sphere of it in water, far smaller than the wavelength, has a cross-section for absorption, in μm² for each μm³, of 21 from 400 to 700 nm and 7.1 from 700 to 1350 nm, as means over photon energy. Between 0.5 and 5 eV its most prominent peak is at 4.99 eV, where it is 85 and ε is −1.6 + 5.7i. The sphere's plasmon needs ε₁ near −3.5 and a small ε₂.", "From 800 to 2500 nm the transitions between bands give a mean ε₂ of 39. Within that range their ε₂ is 137 at 0.5 eV, 62 at 0.75 eV, 22 at 1 eV, 12 at 1.25 eV and 13 at 1.5 eV.", "These values are from the mean of the spectra on several k-meshes, whose plasma energies are 2.9, 3.0 and 3.1 eV.", "The f projector that our DFT code uses for Ho was set by agreement with VASP, so the two codes aren't wholly independent here."]}], "notes_on_the_results": {"notes": ["The mean ε₁ first rises through zero at 1.64 eV, but with an ε₂ of 13 that is too damped to count as a plasmon. The lowest zero that is sharp, or has little loss, is the plasmon at 10.24 eV.", "Up to 8 eV, the mean ε₂ of the transitions between bands has local peaks of 22 at 2.0 eV, 9.4 at 4.3 eV and 7.0 at 5.4 eV. It is already over 1 at 0.3 eV, the lowest energy that is looked at, so no onset is given. A clear window, in which it stays under 1 just above the plasmon, is looked for only where the plasmon lies under 5 eV.", "Between 0.5 and 5 eV, a small sphere of it in water absorbs with its most prominent peak at 1.48 eV, where its cross-section for each volume is 14 μm² per μm³ and ε is −5.0 + 11i. By 5 eV that cross-section has risen further, to 87. The sphere's plasmon needs ε₁ near −3.5 and a small ε₂."]}, "run_times": {"this_property": ["Our DFT code, r²SCAN single point with independent-particle optics (6 atoms, 9×9×9 k-mesh, 33 empty bands): 13 min on 4 vCPUs (AMD EPYC)."]}}